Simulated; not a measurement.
{"formula": "Te5Br2", "space_group": "C2/c", "property": "relaxed structure and formation energy", "method": {"name": "r²SCAN+rVV10", "program": "dft", "known_error": "On crystals of molecules or chains in our tests, it missed measured formation enthalpies by 0.07 eV per atom and volumes by 3% on average. Its competing phases and elements may have used any of our builds. Put on one zero, their energies agreed within 0.13 meV per atom in nine of ten, but about one magnetic run in fifty ended in another state."}, "notes": ["The values with spin–orbit coupling rest on a further run, with no atom moved. All the others leave it out.", "The hull is built from a list of measured and predicted phases of these elements, in the same method. Most of those were relaxed by a learned potential and then loosely by DFT, which in a few left the potential's cell as it was.", "A label such as Te1 counts that element's sites, in the structure's order.", "Without spin–orbit coupling, a narrow gap in r²SCAN+rVV10 of a compound of Sb, Te, Hg or Tl can be too wide as well as too narrow."], "caution": "Some of these results are doubtful; see the notes after them.", "values": {"formation_energy_eV_per_atom": -0.095, "energy_above_hull_meV_per_atom": 62, "cohesive_energy_eV_per_atom": 2.31, "band_gap_eV": 0.73, "gap_is_direct": false, "least_direct_gap_eV": 0.8, "density_g_per_cm3": 5.5, "volume_Å3_per_atom": 34.42, "magnetic_order": "none", "formation_energy_with_spin_orbit_eV_per_atom": -0.096, "band_gap_with_spin_orbit_eV": 0.68, "least_direct_gap_with_spin_orbit_eV": 0.74, "dimensions_of_bonding": 1, "is_polar": false, "nearest_neighbours_Å": {"Te–Te": 2.82, "Te–Br": 2.96}, "neighbours": {"Te1": "2 Te at 2.82 Å (83° apart)", "Te2": "3 Te (1 at 2.82, 1 at 2.86 and 1 at 2.88 Å)", "Te3": "2 Te at 2.86 and 2.88 Å and 2 Br at 2.96 and 3.00 Å", "Br": "2 Te at 2.96 and 3.00 Å (83° apart)"}, "lowest_mixture_of_other_formulas": [{"formula": "Te2Br", "space_group": "Pnma", "share_of_atoms": 0.857, "formation_energy_eV_per_atom": -0.183, "structure_is_from": "the Materials Project"}, {"formula": "Te", "share_of_atoms": 0.143}], "energy_above_that_mixture_meV_per_atom": 62}, "structure": {"cell": {"a": 16.212, "b": 7.852, "c": 7.914, "beta": 106.91}, "sites": [["Te", "4e", 0, 0.1819, 0.25], ["Te", "8f", 0.1163, 0.0864, 0.757], ["Te", "8f", 0.2431, 0.0097, 0.0877], ["Br", "8f", 0.1155, 0.4503, 0.0755]], "relaxed_in": "r²SCAN+rVV10", "before_relaxation": {"source": "a calculated one from the Alexandria database", "space_group": "C2/c", "cell": {"a": 16.158, "b": 8.668, "c": 7.937, "beta": 94.08}, "sites": [["Te", "4e", 0, 0.1639, 0.25], ["Te", "8f", 0.1152, 0.0895, 0.7398], ["Te", "8f", 0.2357, 0.0056, 0.0107], ["Br", "8f", 0.1284, 0.4227, 0.22]]}}, "notes_on_the_results": {"notes": ["DFT reaches this structure both by itself and after a learned potential has taken the relaxation's first steps. No distortion of lower symmetry was looked for, except any that an order of spins or orbitals brings, so the crystal may be unstable against one.", "The crystal's relaxation moved far from the starting structure.", "The strongest bonds, judged by their lengths, form chains, and the shortest contact between those is Te–Br at 3.37 Å.", "The formation energy is relative to trigonal Te and solid Br₂.", "No moments survive from a start with parallel spins.", "The band gap is indirect, from a point near k = (0.6, 0, −0.5) to a point near k = (0.64, 0, 0.05). The least direct gap lies at a point near k = (0.56, 0, −0.55). Here k is in the reciprocal axes of the conventional cell."]}, "run_times": {"relaxation_and_ground_state": ["The learned potential PET-MAD, first guess at the structure, which DFT may not use (14 atoms): 11 s on 4 vCPUs (AMD EPYC).", "r²SCAN+rVV10 single point, 2 runs (14 atoms, 24 k-points, spin-polarised): 13 s each on 16 vCPUs (Intel Xeon).", "r²SCAN+rVV10 single point (14 atoms, 30 k-points): 23 s on 4 vCPUs (Intel Xeon).", "r²SCAN+rVV10 relaxation, 5 runs (14 atoms): from 12 s (3×3×3 k-mesh, 6 steps) to 59 s (48 k-points, 22 steps) on 16 vCPUs (Intel Xeon), summing to 2.2 min.", "r²SCAN+rVV10 single point with band energies, 3 runs (14 atoms, 48 k-points): from 13 s (bands at 22 k-points) to 27 s (bands at 108 k-points) on 16 vCPUs (Intel Xeon), summing to 63 s.", "r²SCAN+rVV10+SOC single point with band energies (14 atoms, 30 k-points, bands at 13 k-points): 26 s on 16 vCPUs (Intel Xeon).", "Together these used 68 vCPU-minutes."]}}